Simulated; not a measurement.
{"formula": "PtS2", "space_group": "R-3m", "property": "point defect", "of": {"defect": "interstitial S"}, "method": {"name": "HSE06 supercell at one k-point, with the atoms held where r²SCAN+rVV10 left them after a search in PBEsol, and corrected for its size", "program": "VASP 6.6.1, with our DFT code for the band gap and the permittivities, and pydefect 0.10.1 for the correction"}, "notes": ["Charges from 0 to −2 were calculated, in a supercell of 48 atoms whose images lie 10.2 Å apart. There, at one mean-value k-point, away from Γ, VASP relaxed seven defect structures with PBEsol, and then, with r²SCAN+rVV10, the best at each charge that the defect held. A relaxation stops, often at its first step in the second functional, once it is predicted to gain under 4 meV more in the first or 8 meV in the second, and that gain is counted. One that runs out of steps may have up to 50 meV left. The size correction (after Kumagai and Oba) uses a static permittivity of 4.1 to 13.3 by axis.", "Only the nearest neighbours are listed, so longer bonds may be left out.", "The remaining notes are on the crystal's structure and ground state.", "The gap in r²SCAN+rVV10 is typically 20 to 30% too narrow, by our tests."], "structure": {"cell": {"a": 3.523, "c": 18.561}, "sites": [["Pt", "3a", 0, 0, 0], ["S", "6c", 0, 0, 0.4005]], "relaxed_in": "r²SCAN+rVV10", "starting_structure": "a calculated one from the Alexandria database"}, "values": {"host_band_gap_eV": 2.07, "stable_charges": [0], "further_charges_may_be_stable": true, "transition_levels": []}, "ground_state": {"method": "r²SCAN+rVV10", "program": "our DFT code", "energy_above_hull_meV_per_atom": 38, "magnetic_order": "none"}, "notes_on_the_results": {"notes": ["VASP then ran HSE06 on two of the defect's structures and on the perfect cell, with the atoms held. Those are the states that were stable in r²SCAN or might become so, and the hybrid hasn't tested any other charge. The valence-band top is the perfect cell's highest level, moved by r²SCAN's step from its k-point to the true top, and the gap of 2.1 eV is HSE06's by our DFT code. These values leave out spin–orbit coupling, which widens the ground state's gap by 0.03 eV.", "The defect is neutral at every Fermi level, with no level found in the gap. No positive state was found to be stable in the gap. No negative state was found to be stable in the gap (though the crossing (0/−1) lies only 0.32 eV inside the conduction band).", "Counting from the valence-band top, the study from r²SCAN+rVV10's energies, in the same gap, has no level in the gap.", "At a charge of 0, it has 1 S at 1.98 Å and 1 Pt at 2.31 Å, and one S atom has moved 0.9 Å off its site.", "No run was made at a positive charge, since the search stops where PBEsol shows no level of the defect's own for more holes, so such a state isn't ruled out.", "The remaining notes are on the crystal's structure and ground state.", "The crystal lies 38 meV per atom above another structure of this formula, a measured one (COD 1541044) in space group P-3m1."], "on_the_method": {"known_error": "This sort of defect wasn't checked systematically, but donors' levels deeper than 0.1 eV were 0.3 eV from measured ones on average, and anion vacancies' 0.5 eV."}}, "run_times": {"this_property": ["Our DFT code, r²SCAN single point, 2 runs (3 atoms): 3 s (196 k-points) and 5 s (578 k-points) on 4 vCPUs (AMD EPYC).", "Our DFT code, r²SCAN single point with band energies, 3 runs (3 atoms, 196 k-points): from 3 s (bands at 100 k-points) to 5 s (bands at 70 k-points) on 4 vCPUs (AMD EPYC), summing to 11 s.", "Our DFT code, HSE06 single point with band energies (3 atoms, 196 k-points, bands at 6 k-points): 31 s on 16 vCPUs (AMD EPYC).", "Our DFT code, r²SCAN single point with band energies (3 atoms, 256 k-points, bands at 4 k-points): 5 s on 4 vCPUs (AMD EPYC).", "Our DFT code, r²SCAN DFPT Γ-point phonons, permittivity and Born charges with their ground state (3 atoms, 256 k-points, further k-points of its own for the field's response): 29 s on 4 vCPUs (AMD EPYC).", "pydefect, finite-size charge corrections, 6 runs: 2 to 3 s each on 4 vCPUs, summing to 16 s.", "Its runs, timed or not, include those on the perfect crystal, and the semilocal search for the defect's structures."]}}